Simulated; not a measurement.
{"formula": "NaBiTeS", "space_group": "R3m", "property": "relaxed structure and formation energy", "method": {"name": "r²SCAN+rVV10", "program": "dft"}, "notes": ["A learned potential took the relaxation's first steps, and DFT finished it. No distortion of lower symmetry was looked for, except any that an order of spins or orbitals brings, so the crystal may be unstable against one.", "The values with spin–orbit coupling rest on a further run, with no atom moved. All the others leave it out. In our tests on four compounds of Pb, formation energies lay 0.12 eV per atom below measured enthalpies on average without the coupling, and 0.03 below with it.", "The hull is built from a list of measured and predicted phases of these elements, in the same method. Most of those were relaxed by a learned potential and then loosely by DFT, which in a few left the potential's cell as it was.", "Without spin–orbit coupling, which lowers free atoms of Tl, Pb, Bi and Po, the cohesive energy is too high.", "The formation energy is relative to bcc Na, rhombohedral Bi, trigonal Te and orthorhombic S₈.", "Our list of phases has no other structure of this formula, so none was compared.", "Without spin–orbit coupling, the gap in r²SCAN+rVV10 of a compound of Pb, Bi or Po can be far wider than the real one, as it is in PbTe and Bi₂Te₃.", "With spin–orbit coupling a gap in r²SCAN+rVV10 is usually too narrow, so it needn't be nearer the real one than the gap without."], "values": {"formation_energy_eV_per_atom": -0.748, "energy_above_hull_meV_per_atom": 20, "cohesive_energy_eV_per_atom": 3.06, "band_gap_eV": 1.76, "gap_is_direct": false, "least_direct_gap_eV": 1.87, "density_g_per_cm3": 5.87, "volume_Å3_per_atom": 27.68, "magnetic_order": "none", "formation_energy_with_spin_orbit_eV_per_atom": -0.675, "band_gap_with_spin_orbit_eV": 0.91, "least_direct_gap_with_spin_orbit_eV": 0.91, "dimensions_of_bonding": 3, "is_polar": true, "nearest_neighbours_Å": {"Na–S": 2.88, "Bi–S": 2.9, "Bi–Te": 3.08}, "neighbours": {"Na": "3 S at 2.88 Å and 3 Te at 3.27 Å [NaS₃Te₃ octahedron, angles 81 to 94°]", "Bi": "3 S at 2.90 Å and 3 Te at 3.08 Å [BiS₃Te₃ octahedron, angles 87 to 94°]", "Te": "3 Bi at 3.08 Å and 3 Na at 3.27 Å", "S": "3 Na at 2.88 Å and 3 Bi at 2.90 Å"}, "shortest_distances_of_other_pairs_Å": {"Na–Bi": 3.94}, "lowest_mixture_of_other_formulas": [{"formula": "NaBiS2", "space_group": "R-3m", "share_of_atoms": 0.5, "formation_energy_eV_per_atom": -0.894, "structure_is_from": "the Materials Project"}, {"formula": "NaBiTe2", "space_group": "R-3m", "share_of_atoms": 0.5, "formation_energy_eV_per_atom": -0.643, "structure_is_from": "the Materials Project"}], "energy_above_that_mixture_meV_per_atom": 20}, "structure": {"cell": {"a": 4.234, "c": 21.397}, "sites": [["Na", "3a", 0, 0, 0], ["Bi", "3a", 0, 0, 0.4776], ["Te", "3a", 0, 0, 0.232], ["S", "3a", 0, 0, 0.7382]], "relaxed_in": "r²SCAN+rVV10", "before_relaxation": {"source": "a calculated one from the Open Quantum Materials Database", "space_group": "R3m", "cell": {"a": 4.266, "c": 21.638}, "sites": [["Na", "3a", 0, 0, 0], ["Bi", "3a", 0, 0, 0.4772], ["Te", "3a", 0, 0, 0.2319], ["S", "3a", 0, 0, 0.7384]]}}, "notes_on_the_results": {"notes": ["Through its 3 Te and 3 S, Na shares edges with 6 Na and 6 Bi, and corners with 6 Bi. Through its 3 Te and 3 S, Bi shares edges with 6 Na and 6 Bi, and corners with 6 Na.", "No moments survive from a start with parallel spins.", "The band gap is indirect, from a point near k = (0.17, 0.17, 0) to the zone-boundary point k = (0, 0, 1.5). The least direct gap lies at the zone-boundary point k = (0, 0, 1.5). Here k is in the reciprocal axes of the conventional cell."], "on_the_method": {"known_error": "On compounds with a large volume per atom in our tests, it missed measured formation enthalpies by 0.06 eV per atom and volumes by 1.7% on average. Its competing phases and elements may have used any of our builds. Put on one zero, their energies agreed within 0.13 meV per atom in nine of ten, but about one magnetic run in fifty ended in another state."}}, "run_times": {"relaxation_and_ground_state": ["The learned potential PET-MAD, first guess at the structure, which DFT may not use (4 atoms): 11 s on 4 vCPUs (Intel Xeon).", "r²SCAN+rVV10 single point, 3 runs (4 atoms): from 5 s (64 k-points) to 21 s (108 k-points, spin-polarised) on 4 vCPUs (Intel Xeon), summing to 32 s.", "r²SCAN+rVV10 relaxation (4 atoms, 108 k-points, 7 steps): 19 s on 4 vCPUs (Intel Xeon).", "r²SCAN+rVV10 single point with band energies, 3 runs (4 atoms, 108 k-points): from 4 s (bands at 22 k-points) to 10 s (bands at 69 k-points) on 4 vCPUs (Intel Xeon), summing to 21 s.", "r²SCAN+rVV10+SOC single point with band energies (4 atoms, 64 k-points, bands at 10 k-points): 18 s on 4 vCPUs (Intel Xeon).", "r²SCAN+rVV10+SOC single point with band energies (4 atoms, 64 k-points, with a search for the band edges over many further k-points): 6 s on 16 vCPUs (Intel Xeon).", "Together these used 8.3 vCPU-minutes."]}}